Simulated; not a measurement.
{"formula": "Al2TiO5", "space_group": "Cmcm", "property": "thermal expansion", "method": {"name": "the quasi-harmonic approximation to first order (Grüneisen's relation), by finite displacements in r²SCAN", "program": "The DFT code for the forces and stresses, with our own scripts for the phonons and their sums", "known_error": "In our test of r²SCAN on 31 insulators without moments, mostly simple and all bonded in three dimensions, the mean coefficient near 300 K was typically 9% from the measured one, and nine in ten were within 20%, while the seven whose axes were compared, all uniaxial, were typically 1 × 10⁻⁶/K off along an axis and 4 at worst, which a crystal that expands more may exceed."}, "notes": ["The phonons are frozen waves at 3 special wavevectors, in supercells of up to 32 atoms, with the crystal pulled and pushed by up to 0.8%.", "The modes and the stiffness are kept as at 0 K, so above 300 K a real crystal's coefficient usually rises further than these do.", "The full quasi-harmonic approximation, which lets the crystal soften as it swells, tends to overshoot in insulators. Here the full approximation takes each frequency as a straight line in the strain. In our test on seven cubic crystals, a fifth to a third of its rise over the first-order value came from that simplification.", "The listed modes are at the volume of 0 K, and their Grüneisen parameters are for pressure from all sides. A single mode's is less sure than a group's, above all at a low frequency.", "Left out are defects, melting and other changes of phase, and any anharmonicity beyond the modes' shift with strain.", "A mean coefficient is over the directions, and at one temperature unless a range is named. The bulk moduli are Reuss's bound. Those at 0 and 300 K are the static lattice's at those temperatures' volumes, so they have only the softening that comes from swelling. The modes are grouped by frequency, and their Grüneisen parameters are weighted by heat capacity. Those, the thermal pressures and any compliances are at the volume of 0 K with zero-point motion, and the mean coefficient is the thermal pressure over three times the modulus there.", "Wavevectors q are in the reciprocal axes of the conventional cell. After ≡ comes the shortest equivalent one.", "The remaining notes are on the crystal's structure and ground state.", "In a wide-gap oxide of Ti, V, Nb, Ta, Mo or W, the gap in r²SCAN is typically 0 to 15% below the measured edge of absorption, by our tests."], "caution": "Some of these results are doubtful; see the notes after them.", "structure": {"cell": {"a": 3.592, "b": 9.347, "c": 9.671}, "sites": [["Al", "8f", 0, 0.1405, 0.0557], ["Ti", "4c", 0, 0.8159, 0.25], ["O", "4c", 0, 0.2359, 0.25], ["O", "8f", 0, 0.0445, 0.617], ["O", "8f", 0, 0.3125, 0.5665]], "relaxed_in": "r²SCAN", "starting_structure": "a calculated one from the Materials Project"}, "values": {"mean_linear_expansion_at_300_K_1e-6_per_K": 6.9, "expansion_by_axis_at_300_K_1e-6_per_K": {"a": -5.7, "b": 8.2, "c": 18.3}, "thermal_pressure_by_axis_at_300_K_MPa_per_K": {"a": 2.1, "b": 3.6, "c": 5.2}, "compliances_at_0_K_per_TPa": {"S11": 4.14, "S22": 3.48, "S33": 4.53, "S12": -1.24, "S13": -1.93, "S23": -0.31}, "mean_linear_expansion_by_temperature_1e-6_per_K": {"100 K": 2.2, "200 K": 5.2, "300 K": 6.9, "400 K": 7.9, "500 K": 8.5, "700 K": 9.1, "1000 K": null, "1300 K": null}, "mean_linear_expansion_from_300_to_1000_K_1e-6_per_K": null, "fully_quasi_harmonic_expansion_at_300_K_1e-6_per_K": 7.5, "mean_gruneisen_parameter_at_300_K": 1.46, "mean_frequency_by_third_of_the_modes_cm-1": {"lowest": 236, "middle": 427, "highest": 693}, "gruneisen_parameter_by_third_of_the_modes": {"lowest": 1.7, "middle": 1.3, "highest": 1.2}, "part_of_mean_expansion_by_third_of_the_modes_1e-6_per_K": {"lowest": 3.5, "middle": 2.1, "highest": 1.3}, "thermal_pressure_at_300_K_MPa_per_K": 4.0, "zero_point_swelling_percent_of_volume": 0.88, "volume_at_300_K_Å3_per_atom": 10.27, "density_at_300_K_g_per_cm3": 3.68, "static_bulk_modulus_GPa": 200, "bulk_modulus_at_0_K_GPa": 193, "bulk_modulus_at_300_K_GPa": 190, "heat_capacity_at_constant_pressure_at_300_K_J_per_K_mol_atoms": 17.1, "specific_heat_at_300_K_J_per_g_K": 0.754, "calculated_wavevectors": [{"at": "q = (0, 0, 1/2)", "percent_of_zone": 25.0, "modes_as_cm-1_and_gruneisen_parameter": [[86, 3.3], [86, 3.3], [102, 0.3], [102, 0.3], [152, 2.6], [152, 2.6], [225, 0.02], [225, 0.02], [246, 3.15], [246, 3.15], [267, -0.39], [267, -0.39], [284, 2.57], [284, 2.57], [341, 1.47], [341, 1.47], [346, 0.09], [346, 0.09], [361, 0.65], [361, 0.65], [381, 1.97], [381, 1.97], [410, 1.61], [410, 1.61], [432, 1.83], [432, 1.83], [467, 1.27], [467, 1.27], [497, 1.1], [497, 1.1], [528, 0.94], [528, 0.94], [555, 0.96], [555, 0.96], [574, 1.95], [574, 1.95], [589, 0.9], [589, 0.9], [665, 1.11], [665, 1.11], [687, 1.68], [687, 1.68], [775, 1.36], [775, 1.36], [838, 1.17], [838, 1.17], [884, 1.16], [884, 1.16]]}, {"at": "q = (1, 0, 1/2) ≡ (0, 1, 1/2)", "percent_of_zone": 25.0, "modes_as_cm-1_and_gruneisen_parameter": [[150, 2.6], [150, 2.6], [155, -0.2], [155, -0.2], [223, 1.54], [223, 1.54], [227, -0.45], [227, -0.45], [246, 0.55], [246, 0.55], [263, 3.58], [263, 3.58], [276, 1.44], [276, 1.44], [282, -0.11], [282, -0.11], [313, 2.2], [313, 2.2], [361, 1.87], [361, 1.87], [372, 1.4], [372, 1.4], [404, 0.42], [404, 0.42], [430, 1.14], [430, 1.14], [452, 1.92], [452, 1.92], [462, 1.41], [462, 1.41], [492, 0.98], [492, 0.98], [572, 1.96], [572, 1.96], [583, 1.51], [583, 1.51], [610, 0.59], [610, 0.59], [656, 0.98], [656, 0.98], [686, 1.68], [686, 1.68], [775, 1.36], [775, 1.36], [787, 1.21], [787, 1.21], [914, 1.17], [914, 1.17]]}, {"at": "q = (1/2, 1/2, 1/2)", "percent_of_zone": 50.0, "modes_as_cm-1_and_gruneisen_parameter": [[164, 6.5], [164, 6.5], [176, 0.94], [176, 0.94], [196, 1.31], [196, 1.31], [247, 1.38], [247, 1.38], [271, 1.4], [271, 1.4], [289, 1.7], [289, 1.7], [336, 0.84], [336, 0.84], [344, 1.38], [344, 1.38], [354, 1.51], [354, 1.51], [381, 1.05], [381, 1.05], [401, 1.52], [401, 1.52], [418, 1.12], [418, 1.12], [434, 1.62], [434, 1.62], [462, 1.27], [462, 1.27], [488, 1.47], [488, 1.47], [529, 0.97], [529, 0.97], [564, 0.95], [564, 0.95], [574, 1.45], [574, 1.45], [587, 0.93], [587, 0.93], [661, 1.58], [661, 1.58], [713, 1.26], [713, 1.26], [750, 1.07], [750, 1.07], [798, 1.14], [798, 1.14], [871, 1.2], [871, 1.2]]}]}, "measured": ["Measured: density 3.62 g/cm³ (orthorhombic).", "Measured: density 3.7 g/cm³.", "Measured: density 3.68 g/cm³.", "Measured: heat capacity 136.4 J/(mol K) (298 K).", "Measured: linear thermal expansion coefficient -1.9 10⁻⁶/K (polycrystal, 298 to 1273 K).", "Measured: linear thermal expansion coefficient 1 10⁻⁶/K (ceramic, 298 to 1473 K, polycrystalline average).", "Measured: linear thermal expansion coefficient 11.5 10⁻⁶/K (single crystal, along c, average coefficient).", "Measured: linear thermal expansion coefficient 9.7 10⁻⁶/K (mean).", "Measured: linear thermal expansion coefficient -1.9 10⁻⁶/K (298 to 1273 K, mean linear).", "Measured: linear thermal expansion coefficient 9.53 10⁻⁶/K (298 to 1273 K)."], "ground_state": {"method": "r²SCAN", "program": "dft", "energy_above_hull_meV_per_atom": 23, "magnetic_order": "none"}, "notes_on_the_results": {"notes": ["As a check, a set that samples the zone more coarsely (2 special wavevectors, in supercells of up to 32 atoms) gives a mean coefficient of 7.1 × 10⁻⁶/K and a mean Grüneisen parameter of 1.50, both at 300 K. Along an axis the two sets' coefficients differ by up to 0.3 × 10⁻⁶/K. Both sets were chosen by the learned potentials PET-OMAD and PET-MAD, which give 7.1 and 7.9 × 10⁻⁶/K for the mean coefficient at 300 K, on structures that the potentials relaxed and DFT didn't.", "By 1000 K its length along an axis has changed by over 1.7%, beyond which this first-order theory isn't trusted. At face value, and if the crystal stays solid, its mean coefficients in 10⁻⁶/K are 9.4 at 1000 K, 9.6 at 1300 K and an average of 8.8 from 300 to 1000 K, none of which is counted as a result.", "In the coarser set of wavevectors, the Grüneisen parameters of the groups of modes differ by up to 0.11, and their mean frequencies by up to 1%.", "Modes with a negative Grüneisen parameter cancel 1% of what the rest adds to the mean coefficient. In the coarser set that share is 1%.", "In DFT the crystal has no imaginary mode at the wavevectors that were calculated for these numbers, near the volume that zero-point motion gives it. It is stable throughout the zone in the learned potentials PET-OMAD, PET-MAD and PET-OMat, on structures that the potentials relaxed and DFT didn't.", "A separate calculation of its harmonic spectrum, by frozen waves, found no imaginary mode at its own wavevectors."]}, "run_times": {"this_property": ["The learned potential PET-OMAD, relaxation, and quasi-harmonic phonons in supercells (16-atom unit cell): 3.2 min on 4 vCPUs (AMD EPYC).", "The learned potential PET-MAD, relaxation, and quasi-harmonic phonons in supercells (16-atom unit cell): 4.3 min on 4 vCPUs (AMD EPYC).", "The learned potential PET-OMat, relaxation, and quasi-harmonic phonons in supercells (16-atom unit cell): 3.0 min on 4 vCPUs (AMD EPYC).", "r²SCAN single point, 21 runs (16 atoms, 180 k-points): 5 to 23 s each on 4 vCPUs, summing to 3.3 min.", "r²SCAN single point, 3 runs (16 atoms, 180 k-points): 4 to 5 s each on 16 vCPUs (AMD EPYC), summing to 13 s.", "r²SCAN single point, 8 runs (16 atoms, 180 k-points): 10 to 14 s each on 4 vCPUs (AMD EPYC), summing to 93 s.", "r²SCAN single point, 168 runs (32 atoms): from 11 s (60 k-points) to 33 s (72 k-points, 539 eV cutoff) on 16 vCPUs (AMD EPYC), summing to 46 min.", "Together these used 13 vCPU-hours."]}}